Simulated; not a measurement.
{"subject": "A step of wet etching: the Si–O bond of Si(OH)₂–O in the ring Si(OH)₂O(Si(OH)₂O), attacked in water by F⁻, with 3 further water molecules", "context": "The cluster is a free molecule that stands for one site of strained SiO₂, with no lattice to hold it. The etchant is met in ammonium fluoride and buffered HF. Clusters and etchants are crossed systematically, so this needn't be a workable etch, and one step's rate isn't a film's etch rate.", "cluster_smiles": "O[Si]1(O)O[Si:1](O)(O)[O:2]1", "etchant_smiles": "[F-:3]", "numbered_atoms": "1 is the centre, 2 leaves it, and 3 or an atom like it attacks. Protons on N, O, S and halogens are free to move, so the names are of the starting forms.", "total_charge": -1, "method": {"search": "A learned potential (OrbMol-v2), with a correction for the solvent that we fitted to DFT, searched at random for the complexes, intermediates and saddles, with protons passing directly or by way of the other molecules. It kept only paths on which the named etchant breaks the named bond, though a water may bind the centre too, and which leave the cluster's other bonds whole. So an attack by another of the molecules, on another bond or on a capping group may be faster. Most of that search ran on a quicker network that we taught to copy the potential, which then refined the lowest. All structures are closed shells, so no path by way of radicals, or of the solid's own electrons and holes, was searched.", "structures_and_vibrations": "B3LYP-D4 in PySCF, in a C-PCM continuum of water with SMD's radii (but at least 2 Å for metals), then converged the lowest candidates, followed each saddle downhill to both its ends by relaxations in short steps, and gave the vibrations, by differences of its forces. Its basis is def2-SVP on H to F, and def2-TZVP on heavier atoms without the main groups' f functions, with diffuse functions on N, chalcogens and halogens. Every structure, vibration and energy here is from DFT or beyond. ", "energies": "Final energies are single points by PySCF, in the def2-TZVPD basis with density fitting, in SMD's continuum of water at 25 °C, with SMD18's radii for Br and I and at least 2 Å for each metal. Elements past Kr have def2's scalar-relativistic core potentials, and there is no other relativity, no spin–orbit coupling and no counterpoise correction. The second continuum is C-PCM, with 1.2 times the van der Waals radii (1.32 Å for H, and at least 2.4 Å for metals) and no surface tensions. The values in a vacuum are on the same structures. There most ions with two or more negative charges don't bind their last electrons, which only the basis holds in. CCSD(T) is a composite estimate of its basis limit in a vacuum, with ωB97M-V's solvation energy added: Hartree–Fock in quadruple zeta, MP2's correlation extrapolated from triple and quadruple zeta (both by PySCF), and Psi4's DLPNO-CCSD(T) less its local MP2 in triple zeta, with its normal cut-offs, but for a tight one on pairs and looser ones on triples. The bases are jun-cc-pV(n+d)Z for H, B to F and Al to Cl, cc-pwCVnZ for the d block, and aug-cc-pwCVnZ less its highest diffuse shell for the heavier p block, with core potentials from Cu on. The d block's outer cores and the heavier p block's d shells are correlated, and other cores are frozen. On 14 small reactions of ours, the local approximation was 0.014 eV (0.6% of their mean size) from canonical CCSD(T) on average, and at most 0.04 eV (3%), and bound every complex a little too weakly.", "charges_and_bond_orders": "Charges, Wiberg's bond orders (both in intrinsic atomic orbitals) and frontier levels are ωB97M-V's in SMD. Atoms are numbered by their lines in that point's own structure, and angles are in degrees.", "free_energies": "A free energy adds to each method's energy the zero-point and thermal terms of a rigid rotor and harmonic oscillator, with Grimme's free-rotor entropy for soft modes, at 1 mol/L. Each state is the lowest arrangement that was found for it, with no symmetry number or entropy of conformers, so values are for one bond. Changes of conformer and of hydrogen bonds, the moves of protons away from an intermediate's centre or within the reactants' and products' complexes, and a metal's uptake of water are all taken to be fast.", "barriers_and_rates": "The barrier is the largest rise in free energy along the path, from the separate reactants, their complex, or any intermediate that is reached before that rise's top. B3LYP-D4, with estimated thermal terms, judges which minima off the path are so reached. But where such a minimum seemed deep enough to raise the barrier, and its way in lay within about 30 kJ/mol of that top, ωB97M-V at 25 °C settles it for all methods. Every method's barrier is along the path that is lowest by ωB97M-V, which needn't be its own lowest. Rates are Eyring's, with no tunnelling or recrossing. The continuum is that of pure water at 25 °C at every temperature, which is a rough stand-in for a hot or concentrated bath, and its own entropy is counted in the energy. Bringing molecules together costs a gas's entropy here, so a barrier from the separate reactants probably grows too fast with temperature, by roughly 15 kJ/mol in 100 K, and these rates give no reliable activation energy."}, "known_errors": "These calculations missed their check against measurements, in every method. On 31 measured rates of molecules in water, ωB97M-V's barriers are 13 kJ/mol (17%) off on average, which is over a hundredfold in rate. It orders 49 of 53 clearly different pairs of molecules' rates rightly, but its differences are about as far off as the measured ones are large. Against 19 etch rates of Si, Ge and their compounds, each taken as one site's barrier, it's 27 kJ/mol (30%) off, and orders only 16 of 21 clear pairs rightly, so it doesn't predict selectivities. Its 22 activation energies are 30 kJ/mol (51%) too low on average. No molecule tested an oxidation, fluoride's attack on Si, or any bond of Si or Ge but Si–O, and nothing tested HfO₂, ZrO₂, a low-k film or any III–V compound but AlN. For Si–O bonds, ωB97M-V's barriers are 13 kJ/mol (19%) too high on average for four methylsiloxanes with H₃O⁺ and OH⁻, but 30 (30%) too low against six etch rates of silica. In our own tests, three new searches in place of the one, with an earlier and less thorough way of following them up, moved 102 barriers by 4 kJ/mol (6%) on average, 13 of them by over 10, and by at most 26. Converging and vibrating the structures again in a triple-zeta basis on every atom moved 21 smaller cases' barriers by 1.2 kJ/mol (1.4%) on average, and by at most 4. The forces leave out the grid's response. Adding it, on a finer grid, moved 34 structures' free energies by 0.3 kJ/mol on average (0.4% of a typical barrier), and by at most 3.", "separate_reactants": {"about": "The zero of every level is the cluster alone at 1 mol/L, and the etchant together with its waters at 1 mol/L, each in the continuum.", "cluster": {"centre": "Si5", "centre's_charge": 1.97, "centre's_neighbours": [{"atoms": "Si5–O8", "group": "O(Si), which leaves", "length_ang": 1.678, "bond_order": 0.66, "charge": -1.06, "hydrogen_bonds_accepted": 0}, {"atoms": "Si5–O4", "group": "O(Si)", "length_ang": 1.677, "bond_order": 0.66, "charge": -1.06, "hydrogen_bonds_accepted": 0, "angle_from_the_leaving_atom": 88}, {"atoms": "Si5–O6", "group": "OH", "length_ang": 1.614, "bond_order": 0.8, "charge": -0.89, "hydrogen_bonds_accepted": 0, "angle_from_the_leaving_atom": 116}, {"atoms": "Si5–O7", "group": "OH", "length_ang": 1.614, "bond_order": 0.8, "charge": -0.89, "hydrogen_bonds_accepted": 0, "angle_from_the_leaving_atom": 116}], "highest_filled_eV": -11.492, "lowest_empty_eV": 0.429}, "etchant_with_its_waters": {"molecules": "F⁻ + 3 H₂O", "highest_filled_eV": -11.043, "imaginary_modes_counted_as_real_per_cm": ["44i"]}}, "mechanism": "associative: the centre takes a new group, and the bond breaks afterwards", "lowest_path_found": [{"point": "the reactants' complex", "molecules": "Si₂H₄O₆ + F⁻ + 3 H₂O", "free_energy_at_25_C_kJ_per_mol": {"ωB97M-V": 1.2, "PBE0-D3(BJ)": -8.3, "r²SCAN-D4": -10.4, "LC-ωPBE-D3(BJ)": 2.5, "CCSD(T)": 4.3, "ωB97M-V in C-PCM": -5.5}, "energy_without_thermal_terms_by_ωB97M-V_kJ_per_mol": -74.2, "centre": "Si5", "centre's_charge": 1.93, "centre's_neighbours": [{"atoms": "Si5–O8", "group": "O(Si), which leaves", "length_ang": 1.681, "bond_order": 0.65, "charge": -1.07, "hydrogen_bonds_accepted": 0}, {"atoms": "Si5–O4", "group": "O(Si)", "length_ang": 1.68, "bond_order": 0.66, "charge": -1.07, "hydrogen_bonds_accepted": 0, "angle_from_the_leaving_atom": 88}, {"atoms": "Si5–O6", "group": "OH", "length_ang": 1.614, "bond_order": 0.81, "charge": -0.92, "hydrogen_bonds_accepted": 0, "angle_from_the_leaving_atom": 117}, {"atoms": "Si5–O7", "group": "OH", "length_ang": 1.609, "bond_order": 0.83, "charge": -0.93, "hydrogen_bonds_accepted": 0, "angle_from_the_leaving_atom": 115}]}, {"point": "saddle 1", "what": "Between the two ends of its descents, Si5–F9 forms.", "unstable_mode_per_cm": "123i", "that_mode_mostly_changes": ["Si5–F9"], "free_energy_at_25_C_kJ_per_mol": {"ωB97M-V": 20.2, "PBE0-D3(BJ)": 21.2, "r²SCAN-D4": 12.2, "LC-ωPBE-D3(BJ)": 27.4, "CCSD(T)": 26.6, "ωB97M-V in C-PCM": 14.6}, "energy_without_thermal_terms_by_ωB97M-V_kJ_per_mol": -59.9, "centre": "Si5", "centre's_charge": 1.92, "centre's_neighbours": [{"atoms": "Si5–O8", "group": "O(Si), which leaves", "length_ang": 1.685, "bond_order": 0.64, "charge": -1.06, "hydrogen_bonds_accepted": 0}, {"atoms": "Si5–O4", "group": "O(Si)", "length_ang": 1.696, "bond_order": 0.63, "charge": -1.06, "hydrogen_bonds_accepted": 0, "angle_from_the_leaving_atom": 87}, {"atoms": "Si5–O6", "group": "OH", "length_ang": 1.633, "bond_order": 0.77, "charge": -0.91, "hydrogen_bonds_accepted": 0, "angle_from_the_leaving_atom": 118}, {"atoms": "Si5–O7", "group": "OH", "length_ang": 1.616, "bond_order": 0.81, "charge": -0.92, "hydrogen_bonds_accepted": 0, "angle_from_the_leaving_atom": 116}, {"atoms": "Si5–F9", "group": "F", "length_ang": 2.57, "bond_order": 0.11, "charge": -0.7, "hydrogen_bonds_accepted": 2, "angle_from_the_leaving_atom": 81}]}, {"point": "intermediate 1", "what": "an adduct", "molecules": "Si₂H₄O₆F⁻ + 3 H₂O", "free_energy_at_25_C_kJ_per_mol": {"ωB97M-V": -40.7, "PBE0-D3(BJ)": -37.9, "r²SCAN-D4": -45.5, "LC-ωPBE-D3(BJ)": -31.9, "CCSD(T)": -40.8, "ωB97M-V in C-PCM": -48.2}, "energy_without_thermal_terms_by_ωB97M-V_kJ_per_mol": -127.7, "centre": "Si5", "centre's_charge": 1.91, "centre's_neighbours": [{"atoms": "Si5–O8", "group": "O(Si), which leaves", "length_ang": 1.871, "bond_order": 0.44, "charge": -1.07, "hydrogen_bonds_accepted": 1}, {"atoms": "Si5–O4", "group": "O(Si)", "length_ang": 1.71, "bond_order": 0.63, "charge": -1.07, "hydrogen_bonds_accepted": 0, "angle_from_the_leaving_atom": 81}, {"atoms": "Si5–O6", "group": "OH", "length_ang": 1.685, "bond_order": 0.67, "charge": -0.89, "hydrogen_bonds_accepted": 1, "angle_from_the_leaving_atom": 89}, {"atoms": "Si5–O7", "group": "OH", "length_ang": 1.663, "bond_order": 0.73, "charge": -0.92, "hydrogen_bonds_accepted": 0, "angle_from_the_leaving_atom": 93}, {"atoms": "Si5–F9", "group": "F", "length_ang": 1.694, "bond_order": 0.51, "charge": -0.65, "hydrogen_bonds_accepted": 0, "angle_from_the_leaving_atom": 173}]}, {"point": "saddle 2", "what": "Between the two ends of its descents, Si5–O8 breaks.", "unstable_mode_per_cm": "166i", "that_mode_mostly_changes": ["Si5–O8"], "free_energy_at_25_C_kJ_per_mol": {"ωB97M-V": -33.8, "PBE0-D3(BJ)": -31.5, "r²SCAN-D4": -40.1, "LC-ωPBE-D3(BJ)": -22.8, "CCSD(T)": -32.7, "ωB97M-V in C-PCM": -40.2}, "energy_without_thermal_terms_by_ωB97M-V_kJ_per_mol": -120.4, "centre": "Si5", "centre's_charge": 1.94, "centre's_neighbours": [{"atoms": "Si5–O8", "group": "O(Si), which leaves", "length_ang": 2.208, "bond_order": 0.25, "charge": -1.1, "hydrogen_bonds_accepted": 1}, {"atoms": "Si5–O4", "group": "O(Si)", "length_ang": 1.666, "bond_order": 0.69, "charge": -1.05, "hydrogen_bonds_accepted": 0, "angle_from_the_leaving_atom": 76}, {"atoms": "Si5–O6", "group": "OH", "length_ang": 1.65, "bond_order": 0.74, "charge": -0.91, "hydrogen_bonds_accepted": 0, "angle_from_the_leaving_atom": 86}, {"atoms": "Si5–O7", "group": "OH", "length_ang": 1.65, "bond_order": 0.72, "charge": -0.9, "hydrogen_bonds_accepted": 1, "angle_from_the_leaving_atom": 89}, {"atoms": "Si5–F9", "group": "F", "length_ang": 1.648, "bond_order": 0.56, "charge": -0.62, "hydrogen_bonds_accepted": 0, "angle_from_the_leaving_atom": 173}]}, {"point": "the products' complex", "molecules": "Si₂H₄O₆F⁻ + 3 H₂O", "free_energy_at_25_C_kJ_per_mol": {"ωB97M-V": -70.8, "PBE0-D3(BJ)": -72.4, "r²SCAN-D4": -82.7, "LC-ωPBE-D3(BJ)": -61.6, "CCSD(T)": -72.2, "ωB97M-V in C-PCM": -78.0}, "energy_without_thermal_terms_by_ωB97M-V_kJ_per_mol": -152.8, "centre": "Si5", "centre's_charge": 1.93, "centre's_neighbours": [{"atoms": "Si5–O8", "group": "OH(Si), which leaves", "length_ang": 4.299, "bond_order": 0, "charge": -0.91, "hydrogen_bonds_accepted": 0}, {"atoms": "Si5–O4", "group": "O(Si)", "length_ang": 1.654, "bond_order": 0.67, "charge": -1.04, "hydrogen_bonds_accepted": 0}, {"atoms": "Si5–O6", "group": "OH", "length_ang": 1.64, "bond_order": 0.75, "charge": -0.95, "hydrogen_bonds_accepted": 0}, {"atoms": "Si5–O7", "group": "O", "length_ang": 1.579, "bond_order": 0.98, "charge": -1.1, "hydrogen_bonds_accepted": 2}, {"atoms": "Si5–F9", "group": "F", "length_ang": 1.624, "bond_order": 0.59, "charge": -0.6, "hydrogen_bonds_accepted": 0}]}], "barrier": {"at_25_C_kJ_per_mol": {"ωB97M-V": 20.2, "PBE0-D3(BJ)": 29.5, "r²SCAN-D4": 22.6, "LC-ωPBE-D3(BJ)": 27.4, "CCSD(T)": 26.6, "ωB97M-V in C-PCM": 20.1}, "range_over_the_methods_kJ_per_mol": 9.4, "that_range_as_percent_of_ωB97M-V's_barrier": 47, "by_ωB97M-V_it_runs": "from the separate reactants to saddle 1", "its_parts_by_ωB97M-V_kJ_per_mol": {"energy_in_a_vacuum": -151.2, "the_continuum": 91.3, "zero_point_energy": 16.5, "thermal_enthalpy": -6.9, "minus_T_times_entropy": 70.4}, "the_same_rise_by_the_structures'_B3LYP-D4_kJ_per_mol": 17.0}, "rates": [{"celsius": 25, "barrier_by_ωB97M-V_kJ_per_mol": 20.2, "log10_of_the_rate_per_second_with_1_mol_per_L_of_etchant": {"ωB97M-V": 9.3, "PBE0-D3(BJ)": 7.6, "r²SCAN-D4": 8.8, "LC-ωPBE-D3(BJ)": 8.0, "CCSD(T)": 8.1, "ωB97M-V in C-PCM": 9.3}, "log10_of_the_dilute_rate_constant_from_the_separate_reactants_by_ωB97M-V_L_per_mol_s": 9.3}, {"celsius": 80, "barrier_by_ωB97M-V_kJ_per_mol": 32.6, "log10_of_the_rate_per_second_with_1_mol_per_L_of_etchant": {"ωB97M-V": 8.1, "PBE0-D3(BJ)": 7.9, "r²SCAN-D4": 9.2, "LC-ωPBE-D3(BJ)": 7.0, "CCSD(T)": 7.1, "ωB97M-V in C-PCM": 8.9}}], "net_reaction": {"about": "That bond's reaction with the neutral reagent, between separate molecules in the continuum with no explicit water, each at 1 mol/L but for water, which is pure. Against eight measured equilibria, ωB97M-V's net reactions are 28 kJ/mol (109%) too favourable for the four in which HF replaces a borate's OH, and 6 (47%) off on average for the rest. Against the NBS tables (Wagman et al., J. Phys. Chem. Ref. Data 11, Suppl. 2, 1982), ωB97M-V in SMD hydrates a lone HF 14 kJ/mol (43%) too weakly, and a water 4 kJ/mol (16%) too strongly, which by itself makes the side with HF too high.", "smiles": "F + O[Si]1(O)O[Si](O)(O)O1 >> O[Si](O)(O)O[Si](O)(O)F", "free_energy_at_25_C_kJ_per_mol": {"ωB97M-V": -111.8, "PBE0-D3(BJ)": -108.5, "r²SCAN-D4": -116.9, "LC-ωPBE-D3(BJ)": -107.9, "CCSD(T)": -114.0, "ωB97M-V in C-PCM": -112.1}, "energy_without_thermal_terms_by_ωB97M-V_kJ_per_mol": -146.2}, "starts_in_the_search": 9379, "series": ["Rings of O and Si(OH)₂, in which what changes is the ring's size", "Si(OH)₂–O in the ring Si(OH)₂O(Si(OH)₂O) with each etchant"], "structures_ang": {"the separate cluster": ["O 1.594 0.560 -1.748", "Si 0.501 0.804 -0.583", "O 0.276 2.393 -0.418", "O 0.780 -0.010 0.857", "Si -0.673 -0.838 0.728", "O -0.571 -2.446 0.640", "O -1.752 -0.583 1.901", "O -0.947 -0.028 -0.715", "H 1.903 -0.333 -1.968", "H 0.868 3.029 -0.848", "H 0.028 -2.868 0.005", "H -2.009 0.319 2.148"], "the reactants' complex": ["O 1.855 -1.963 -0.909", "Si 0.548 -1.054 -0.763", "O -0.482 -1.500 -1.923", "O -0.104 -0.982 0.794", "Si 0.166 0.673 0.893", "O -1.167 1.558 1.102", "O 1.210 1.171 2.012", "O 0.792 0.614 -0.666", "F 3.660 -1.878 0.722", "O -3.516 0.770 0.044", "O 3.688 0.355 1.919", "O -2.612 -0.024 -2.445", "H 2.625 -1.922 -0.204", "H -1.287 -0.935 -2.112", "H -2.028 1.272 0.701", "H 2.169 0.859 1.970", "H -4.199 1.461 0.049", "H -3.908 0.024 0.527", "H 4.225 0.957 1.381", "H 3.707 -0.531 1.432", "H -2.368 0.776 -2.936", "H -2.974 0.301 -1.588"], "saddle 1": ["O 2.464 0.818 -2.767", "Si 1.957 0.500 -1.258", "O 3.107 -0.418 -0.599", "O 1.452 1.840 -0.399", "Si -0.078 1.157 -0.134", "O -0.176 0.954 1.483", "O -1.193 2.117 -0.804", "O 0.424 -0.145 -1.079", "F -1.994 -0.479 0.373", "O 2.139 -1.847 1.417", "O -0.492 -2.512 1.016", "O -3.699 1.294 -0.279", "H 1.977 1.463 -3.302", "H 2.803 -0.965 0.186", "H -0.963 0.408 1.680", "H -2.156 1.938 -0.630", "H 1.181 -2.059 1.260", "H 2.151 -1.335 2.240", "H -0.553 -3.164 0.302", "H -1.083 -1.759 0.734", "H -3.177 0.504 0.047", "H -4.092 1.690 0.513"], "intermediate 1": ["O -1.207 -1.064 1.973", "Si -0.054 -0.095 1.371", "O 1.108 -0.063 2.516", "O -0.554 1.422 0.901", "Si -0.003 1.328 -0.715", "O 1.624 1.649 -1.011", "O -0.954 0.773 -1.962", "O 0.462 -0.395 -0.154", "F -0.466 2.926 -1.032", "O -2.867 -2.168 0.176", "O -0.841 -2.124 -1.664", "O 3.163 1.240 1.272", "H -1.883 -1.431 1.340", "H 1.920 0.422 2.217", "H 1.783 2.550 -1.330", "H -0.971 -0.193 -2.079", "H -2.224 -2.246 -0.571", "H -3.562 -1.574 -0.149", "H -0.349 -2.844 -2.084", "H -0.201 -1.649 -1.066", "H 3.377 2.115 1.630", "H 2.698 1.421 0.420"], "saddle 2": ["O 2.328 -0.138 0.076", "Si 1.240 -1.165 0.725", "O 2.212 -2.267 1.463", "O 0.223 -0.416 1.825", "Si -1.295 -0.696 1.199", "O -2.002 -2.176 1.385", "O -1.813 0.271 -0.034", "O 0.061 -1.708 -0.219", "F -2.161 0.057 2.381", "O 1.230 1.749 -1.534", "O -0.507 -0.335 -2.409", "O -0.769 2.845 -0.038", "H 1.977 0.581 -0.509", "H 1.781 -2.999 1.927", "H -1.611 -2.842 0.799", "H -1.469 0.072 -0.938", "H 1.798 2.406 -1.965", "H 0.568 2.260 -1.000", "H -0.498 3.083 0.862", "H 0.118 0.415 -2.334", "H -0.178 -0.977 -1.720", "H -1.232 1.980 0.057"], "the products' complex": ["O -2.065 1.216 0.577", "Si -0.527 1.047 1.088", "O -0.241 -0.416 1.776", "O 0.498 1.271 -0.167", "Si 1.114 0.368 -1.409", "O 2.598 -0.168 -0.962", "O 0.088 -0.717 -1.919", "O -0.216 2.105 2.292", "F 1.455 1.460 -2.562", "O -2.405 0.165 -1.869", "O 2.490 -1.102 1.614", "O -0.772 -2.342 0.000", "H -2.270 0.873 -0.339", "H -0.503 -1.202 1.215", "H 2.657 -0.529 -0.041", "H 3.031 -0.590 2.234", "H -1.464 -0.174 -1.986", "H -0.324 3.052 2.124", "H 1.561 -0.868 1.833", "H -2.528 0.829 -2.564", "H -1.720 -2.482 -0.148", "H -0.460 -1.797 -0.786"]}, "run_times": ["search by a learned potential (OrbMol-v2) plus a model of solvation, 4 runs (10 to 22 atoms): 83 to 1,228 s each on 16 vCPUs (AMD EPYC, Intel Xeon).", "convergence of saddles, with the descents to their ends, by B3LYP-D4 in C-PCM water, in PySCF, 2 runs (22 atoms): 372 to 452 s each on 8 vCPUs (AMD EPYC).", "relaxation of the lowest candidates by B3LYP-D4 in C-PCM water, in PySCF, 4 runs (14 to 22 atoms): 270 to 311 s each on 8 vCPUs (AMD EPYC, Intel Xeon).", "vibrations by B3LYP-D4 in C-PCM water, in PySCF, 7 runs (12 to 22 atoms): 85 to 658 s each on 16 vCPUs (AMD EPYC, Intel Xeon).", "relaxation of the lowest candidates by B3LYP-D4 in C-PCM water, in PySCF, 3 runs (2 to 12 atoms): 12 to 183 s each on 4 vCPUs (AMD EPYC, Intel Xeon).", "vibrations by B3LYP-D4 in C-PCM water, in PySCF, 2 runs (2 to 10 atoms): 7 to 75 s each on 4 vCPUs (AMD EPYC, Intel Xeon).", "search by a learned potential (OrbMol-v2) plus a model of solvation (2 atoms): 11 s on 4 vCPUs (AMD EPYC).", "def2-TZVPD single points in PySCF, in four functionals in SMD water, and in ωB97M-V also in C-PCM and a vacuum, 9 runs (2 to 22 atoms): 11 to 857 s each on 4 vCPUs (AMD EPYC, Intel Xeon)."]}